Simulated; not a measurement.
{"formula": "Ca2BiVO6", "space_group": "Cmc2_1", "property": "large polarons", "method": {"name": "r²SCAN, by Fröhlich's model and Feynman's solution of it, from the band masses, the Born charges and the vibrations at Γ", "program": "dft", "known_error": "In our tests on six simple semiconductors and halides, the electrons' coupling lay within 20% of the value that follows from measurements in five (listed by Devreese, arXiv:cond-mat/0004497) and was half of it in CuCl (whose measured phonon we took from memory), and holes, edges of d or f bands and compounds of Pb, Bi or Po weren't tested."}, "notes": ["Spin–orbit coupling is left out. Where an edge is made of the levels of Bi, other than s levels, it can change that carrier's mass severalfold, and the other values change with the mass.", "Masses are in electron masses, at the polar phonons' energy from each band edge, and α is the Fröhlich coupling. The model leaves out short-range forces, which can trap a carrier whatever its α.", "Here k is in the reciprocal vectors of the cell that is given."], "caution": "Some of these results are doubtful; see the notes after them.", "structure": {"cell": {"a": 8.877, "b": 11.937, "c": 5.545}, "sites": [["Ca", "8b", 0.1965, 0.1064, 0], ["Bi", "4a", 0, 0.4099, 0.0139], ["V", "4a", 0, 0.1836, 0.4523], ["O", "4a", 0, 0.0534, 0.3216], ["O", "4a", 0, 0.1825, 0.7621], ["O", "8b", 0.1525, 0.496, 0.7532], ["O", "8b", 0.1559, 0.2475, 0.3343]], "relaxed_in": "r²SCAN", "starting_structure": "a calculated one from the Materials Project"}, "values": {"electron_frohlich_coupling": null, "electron_polaron_binding_meV": null, "electron_polaron_mass_m_e": null, "hole_frohlich_coupling": 7.75, "hole_polaron_binding_meV": null, "hole_polaron_mass_m_e": null, "mean_longitudinal_polar_phonon_meV": 54}, "ground_state": {"method": "r²SCAN", "program": "dft", "energy_above_hull_meV_per_atom": 0, "magnetic_order": "none"}, "notes_on_the_results": {"notes": ["ε∞ is 3.85 and ε₀ is 12.3, and 1/ε∞ − 1/ε₀, as a mean over directions, is 0.178. The longitudinal polar modes that screen most lie between 24 and 108 meV. One mean stands for them only roughly.", "Electrons, at a point near k = (0.48, 0.52, 0.33): the conductivity mass is 9.2, and α uses ⟨√m⟩² = 12. Summed over the polar modes, α is 10.41, and with a mean phonon of 54 meV the length √(ħ/2mω) is 2.4 Å. The polaron is bound by 772 meV, and its mass is 5600. With the band's anisotropy, the coupling is taken to add to the polaron's mass as α = 14.12 would in a round band. By direction and band, the masses run from about 4.0 to 42 or more, so one mass stands for them only roughly. The polaron's binding and mass are unsure, since so strongly coupled a carrier may well trap itself and hop, which a large polaron's model doesn't describe. None of these numbers for the electrons counts as a value, since in r²SCAN another valley at Γ, or a flat stretch of the band, lies within 0.05 eV of their edge, and the model leaves that out.", "Holes, at a point near k = (0, 0.78, 0): the conductivity mass is 4.2, and α uses ⟨√m⟩² = 6.9. Summed over the polar modes, α is 7.75, and with a mean phonon of 54 meV the length √(ħ/2mω) is 3.2 Å. The polaron is bound by 498 meV, and its mass is 990. With the band's anisotropy, the coupling is taken to add to the polaron's mass as α = 11.58 would in a round band. By direction and band, the masses run from about 1.7 to 39 or more, so one mass stands for them only roughly. The polaron's binding and mass count as no value, since so strongly coupled a carrier may well trap itself and hop, which a large polaron's model doesn't describe.", "The remaining notes are on the crystal's structure and ground state.", "Without spin–orbit coupling, a wide gap in r²SCAN of an oxide of Bi is typically within about 10% of the measured edge of absorption."]}, "run_times": {"this_property": ["r²SCAN DFPT Γ-point phonons, permittivity and Born charges with their ground state (20 atoms, 36 k-points, further k-points of its own for the field's response): 6 s on one H100 GPU.", "r²SCAN single point with band energies, 2 runs (20 atoms, 36 k-points): 25 s (bands at 99 k-points) and 54 s (bands at 393 k-points) on 16 vCPUs (AMD EPYC).", "r²SCAN single point with band energies, 4 runs (20 atoms, 36 k-points): from 17 s (bands at 4 k-points) to 19 s (bands at 1 k-point) on 4 vCPUs (AMD EPYC), summing to 74 s.", "Together these used 26 vCPU-minutes and 6 s of an H100."]}}